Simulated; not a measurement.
{"formula": "HfTiPd2Cu2In2", "space_group": "P-4m2", "property": "surface energy and work function", "of": {"face": "(1 0 1)", "terminations": ["2 Cu, with HfTi at 0.92 Å beneath it as cut", "2 In, with 2 Pd at 0.92 Å beneath it as cut"]}, "method": {"name": "r²SCAN on a slab", "program": "dft", "known_error": "In our r²SCAN tests, work functions were 0.2 eV too low on average and up to 0.7 (37 faces of 16 crystals), and five elements' mean surface energies within 21% of measurement; compounds' are untested."}, "notes": ["The surface stress is rough: in our test on one face of a metal, it went from 0.8 to 1.9 N/m with the mesh and the thickness.", "The slab's two sides differ, so its energy and stress are their means, and any pair of numbers is in the order of the terminations.", "The slab is bare and stoichiometric. A learned potential (PET-OMat) chose its cut and starting positions, from which r²SCAN relaxed it, with its middle held. A reconstruction may have been missed, and no other thickness was tried.", "The values leave out spin–orbit coupling."], "structure": {"cell": {"a": 4.502, "c": 6.425}, "sites": [["Hf", "1a", 0, 0, 0], ["Ti", "1c", 0.5, 0.5, 0.5], ["Pd", "2g", 0, 0.5, 0.2564], ["Cu", "2g", 0, 0.5, 0.7398], ["In", "1b", 0.5, 0.5, 0], ["In", "1d", 0, 0, 0.5]], "relaxed_in": "r²SCAN", "starting_structure": "a calculated one from the Open Quantum Materials Database", "slab": {"atoms": 24, "thickness_A": 11.1, "surface_cell": {"a": 4.5, "b": 7.85, "gamma": 90.0}}}, "values": {"mean_surface_energy_J_per_m2": 1.65, "work_function_eV": [4.42, 4.17], "mean_tensile_surface_stress_averaged_over_directions_N_per_m": 1.3, "outer_atoms_move_out_from_slab_middle_A": [{"Cu": -0.29}, {"In": -0.09}]}, "ground_state": {"method": "r²SCAN", "program": "dft", "energy_above_hull_meV_per_atom": 21, "magnetic_order": "none"}, "notes_on_the_results": {"notes": ["The cut breaks 17.0 Cu–In (2.73 to 2.80 Å), 14.2 Pd–Cu (3.11 to 3.18 Å), 8.5 Hf–In (3.18 to 3.21 Å), 8.5 Ti–In (3.18 to 3.21 Å), 5.7 Pd–In (2.74 to 2.79 Å), 2.8 Hf–Cu (2.80 Å), 2.8 Hf–Pd (2.79 Å), 2.8 Ti–Cu (2.73 Å) and 2.8 Ti–Pd (2.74 Å) bonds per nm², for the two new faces together.", "Another cut of this face gives 1.68 J/m², as the mean of its two sides."]}, "run_times": {"this_property": ["The learned potential PET-OMat, first guess at the structure, which DFT may not use (8 atoms): 8 s on 4 vCPUs (AMD EPYC).", "The learned potential PET-OMat, screening and relaxations of candidate slabs, 4 runs (at most 112 atoms): from 18 s (1 face) to 3.5 min (13 faces) on 16 vCPUs, summing to 5.7 min.", "r²SCAN relaxation in a fixed cell, 5 runs (cell with vacuum): from 22 s (16 atoms, 64 k-points, 4 steps) to 73 s (32 atoms, 36 k-points, 4 steps) on 16 vCPUs (AMD EPYC), summing to 3.5 min.", "r²SCAN single point, 6 runs: from 25 s (16 atoms, 144 k-points, cell with vacuum) to 1.8 min (24 atoms, 84 k-points, cell with vacuum) on 16 vCPUs, summing to 4.8 min.", "r²SCAN single point, 3 runs (8 atoms): from 63 s (1,584 k-points) to 2.5 min (1,512 k-points) on 4 vCPUs (Intel Xeon), summing to 5.2 min.", "Together these used 4.1 vCPU-hours.", "These runs were for 5 cuts of its faces together."]}}